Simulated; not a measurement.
{"series": "Exchange of hydroxide, oxide or water for H₄SiO₄, to give Zr(IV) with n × silicate, at a net charge of +2", "what_changes": "the number of ligands, n", "about": "These values are gathered from the members' own records, and the series may have further members that aren't given here. A pair of members is compared in the methods that have both. The methods disagree on it if two put it in opposite orders, each by more than any stated margin, and it's otherwise too close to tell if one is within that margin. Signs are counted likewise. A percentage is null where the mean size is within the margin. Agreement between methods doesn't show that they're right.", "quantities": [{"quantity": "log₁₀ K of exchange, with 12 outer waters", "methods_and_checks": ["Single points in def2-TZVPD and SMD water, with any CCSD(T) in a local approximation (DLPNO) and near its basis limit, on B3LYP-D4's structures and vibrations of the lowest forms that a learned potential proposed, at 25 °C. Any CCSD(T) has ωB97M-V's outer waters. All methods share their arrangements, which scatter by about 6 kJ/mol a solute, so small differences between members may be chance. We found too few measured constants of this sort to check it. As a rough guide, this is the check of our binding constants. Against 553 binding constants that were measured, or follow from measured constants, ωB97M-V's values with 12 outer waters were 2.5 powers of ten off on average (50% of their mean size), with a mean error of +1.8."], "members": [{"member": "n = 1", "note": "[Zr(OH)₂(H₂O)₆]²⁺ + H₄SiO₄ ⇌ [Zr(H₃SiO₄)(OH)(H₂O)₆]²⁺ + H₂O.", "ωB97M-V": 3.5, "PBE0-D3(BJ)": 4.2, "r²SCAN-D4": 2.3}, {"member": "n = 2", "note": "[Zr(H₃SiO₄)(OH)(H₂O)₆]²⁺ + H₄SiO₄ ⇌ [Zr(H₃SiO₄)₂(H₂O)₆]²⁺ + H₂O.", "ωB97M-V": 2.8, "PBE0-D3(BJ)": 1.9, "r²SCAN-D4": 1.2}], "agreement": {"margin": 0.5, "all methods": {"on_each_member's_sign": {"agree": 2, "disagree": 0}, "on_each_pair's_order": {"agree": 1, "disagree": 0}}, "PBE0-D3(BJ) against ωB97M-V": {"on_each_member's_sign": {"agree": 2, "disagree": 0}, "on_each_pair's_order": {"agree": 1, "disagree": 0}, "mean_difference": -0.1, "mean_absolute_difference_as_percent_of_the_mean_size": 25.4, "mean_absolute_difference_in_changes_between_members_as_percent_of_their_mean_size": 228.6}, "r²SCAN-D4 against ωB97M-V": {"on_each_member's_sign": {"agree": 2, "disagree": 0}, "on_each_pair's_order": {"agree": 1, "disagree": 0}, "mean_difference": -1.4, "mean_absolute_difference_as_percent_of_the_mean_size": 44.4, "mean_absolute_difference_in_changes_between_members_as_percent_of_their_mean_size": 57.1}}}, {"quantity": "log₁₀ K of exchange, with no outer waters", "methods_and_checks": ["Single points in def2-TZVPD and SMD water, with any CCSD(T) in a local approximation (DLPNO) and near its basis limit, on B3LYP-D4's structures and vibrations of the lowest forms that a learned potential proposed, at 25 °C. Each species' form was chosen by ωB97M-V, allowing for outer waters, and so needn't be its lowest without them, or in another method. We found too few measured constants of this sort to check it. As a rough guide, this is the check of our binding constants. Against 553 binding constants that were measured, or follow from measured constants, ωB97M-V's values with no outer waters were 9.3 powers of ten off on average (185% of their mean size), with a mean error of +9.3."], "members": [{"member": "n = 1", "note": "[Zr(OH)₂(H₂O)₆]²⁺ + H₄SiO₄ ⇌ [Zr(H₃SiO₄)(OH)(H₂O)₆]²⁺ + H₂O.", "ωB97M-V": 2.1, "PBE0-D3(BJ)": 2.5, "r²SCAN-D4": 1.8, "LC-ωPBE-D3(BJ)": 2.8}, {"member": "n = 2", "note": "[Zr(H₃SiO₄)(OH)(H₂O)₆]²⁺ + H₄SiO₄ ⇌ [Zr(H₃SiO₄)₂(H₂O)₆]²⁺ + H₂O.", "ωB97M-V": 3.2, "PBE0-D3(BJ)": 3.6, "r²SCAN-D4": 3.0, "LC-ωPBE-D3(BJ)": 3.8}], "agreement": {"margin": 0.5, "all methods": {"on_each_member's_sign": {"agree": 2, "disagree": 0}, "on_each_pair's_order": {"agree": 1, "disagree": 0}}, "PBE0-D3(BJ) against ωB97M-V": {"on_each_member's_sign": {"agree": 2, "disagree": 0}, "on_each_pair's_order": {"agree": 1, "disagree": 0}, "mean_difference": 0.4, "mean_absolute_difference_as_percent_of_the_mean_size": 15.1, "mean_absolute_difference_in_changes_between_members_as_percent_of_their_mean_size": 0.0}, "r²SCAN-D4 against ωB97M-V": {"on_each_member's_sign": {"agree": 2, "disagree": 0}, "on_each_pair's_order": {"agree": 1, "disagree": 0}, "mean_difference": -0.25, "mean_absolute_difference_as_percent_of_the_mean_size": 9.4, "mean_absolute_difference_in_changes_between_members_as_percent_of_their_mean_size": 9.1}, "LC-ωPBE-D3(BJ) against ωB97M-V": {"on_each_member's_sign": {"agree": 2, "disagree": 0}, "on_each_pair's_order": {"agree": 1, "disagree": 0}, "mean_difference": 0.65, "mean_absolute_difference_as_percent_of_the_mean_size": 24.5, "mean_absolute_difference_in_changes_between_members_as_percent_of_their_mean_size": 9.1}}}, {"quantity": "the product's shortest bond from the centre to that ligand, in Å", "methods_and_checks": ["B3LYP-D4 in C-PCM water, with no outer waters. Each species' form was chosen by ωB97M-V, allowing for outer waters, and so needn't be its lowest without them, or in another method."], "members": [{"member": "n = 1", "note": "In [Zr(H₃SiO₄)(OH)(H₂O)₆]²⁺.", "B3LYP-D4": 2.005}, {"member": "n = 2", "note": "In [Zr(H₃SiO₄)₂(H₂O)₆]²⁺.", "B3LYP-D4": 1.998}]}]}